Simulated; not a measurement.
{"formula": "Ca3Th2HfAs6", "space_group": "C2/m", "property": "Bader charges", "method": {"name": "r²SCAN+rVV10, with Bader's analysis of the density", "program": "our DFT code", "known_error": "In our tests on over 100 crystals, our DFT code's and VASP's mean charges of an element differed by 0.01 e in the median, and by about 0.3 e at most, in perchlorates, where our DFT code's match a calculation with all the electrons."}, "notes": ["A Bader charge is not an oxidation state: in a salt it's usually smaller, and in an alloy it also counts how the atoms share the space.", "Our own script averages the atoms' charges, and gives any maximum of the density on a bond between two like atoms of a non-metal or metalloid to those atoms.", "The values leave out spin–orbit coupling.", "The remaining notes are on the crystal's structure and ground state.", "With spin–orbit coupling a gap in r²SCAN+rVV10 is usually too narrow, so it needn't be nearer the real one than the gap without."], "caution": "The crystal's structure or ground state is in some doubt; see the notes after the results.", "structure": {"cell": {"a": 7.217, "b": 12.503, "c": 7.249, "beta": 109.49}, "sites": [["Ca", "2a", 0, 0, 0], ["Ca", "4g", 0, 0.3305, 0], ["Th", "4h", 0, 0.1661, 0.5], ["Hf", "2d", 0, 0.5, 0.5], ["As", "4i", 0.2635, 0, 0.7355], ["As", "8j", 0.2365, 0.3418, 0.7355]], "relaxed_in": "r²SCAN+rVV10", "starting_structure": "a calculated one from the Alexandria database"}, "values": {"mean_charges_e": {"Ca": 1.44, "Th": 2.01, "Hf": 1.91, "As": -1.7}, "mean_basin_volumes_Å3": {"Ca": 14.1, "Th": 22.5, "Hf": 15.0, "As": 34.3}}, "ground_state": {"method": "r²SCAN+rVV10", "program": "our DFT code", "energy_above_hull_meV_per_atom": 28, "magnetic_order": "none"}, "notes_on_the_results": {"notes": ["The remaining notes are on the crystal's structure and ground state.", "In r²SCAN+rVV10, a gap as narrow as this crystal's is often half the real one, or less."]}, "run_times": {"this_property": ["Our DFT code, r²SCAN+rVV10 single point with Bader charges (12 atoms, 5×5×5 k-mesh): 17 s on 16 vCPUs (Intel Xeon)."]}}